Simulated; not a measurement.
{"formula": "CdZnAsCl", "space_group": "R3m", "property": "band gap", "method": {"name": "HSE06, without phonons or spin–orbit coupling, but for the values that name the coupling", "program": "dft", "known_error": "In our tests on 27 semiconductors to which it gave under 1 eV, HSE06 missed the measured gap by 0.2 eV on average."}, "notes": ["The change that spin–orbit coupling makes to the gap is from HSE06 made self-consistent with it.", "The gap with the coupling is the one to compare with measurement.", "In our tests on 16 gaps under 4 eV, HSE06 with the coupling was 0.2 eV narrower than measured on average, and it can be 1 eV narrower in an ionic crystal."], "caution": "Some of these results are doubtful; see the notes after them.", "values": {"band_gap_eV": 0.16, "gap_type": "direct", "valence_top_at": "Γ", "conduction_bottom_at": "Γ", "least_direct_gap_eV": 0.16, "band_gap_with_spin_orbit_eV": 0.06, "least_direct_gap_with_spin_orbit_eV": 0.06}, "structure": {"cell": {"a": 4.13, "c": 20.701}, "sites": [["Cd", "3a", 0, 0, 0], ["Zn", "3a", 0, 0, 0.4604], ["As", "3a", 0, 0, 0.122], ["Cl", "3a", 0, 0, 0.6054]], "relaxed_in": "r²SCAN+rVV10", "starting_structure": "a calculated one from the Alexandria database"}, "ground_state": {"method": "r²SCAN+rVV10", "program": "dft", "energy_above_hull_meV_per_atom": 85, "band_gap_eV": 0.0, "magnetic_order": "none"}, "notes_on_the_results": {"notes": ["In so narrow a gap the coupling may have inverted the bands, which this calculation doesn't check.", "The remaining notes are on the crystal's structure and ground state.", "The crystal's strongest bonds, judged by their lengths, formed layers before its relaxation, and now form a three-dimensional network.", "The ground state's bands, in r²SCAN+rVV10, touch or overlap only slightly, and that functional can close a real gap."]}, "run_times": {"this_property": ["HSE06 single point with band energies, 2 runs (4 atoms, 196 k-points, bands at 3 k-points): 20 to 30 s each on 16 vCPUs (Intel Xeon).", "r²SCAN+SOC single point with band energies (4 atoms, 256 k-points, with a search for the band edges over many further k-points): 7 s on 16 vCPUs (Intel Xeon).", "HSE06+SOC single point with band energies, 3 runs (4 atoms, 196 k-points): from 3.3 min (bands at 3 k-points) to 4.1 min (bands at 2 k-points) on 16 vCPUs (Intel Xeon), summing to 11 min.", "r²SCAN single point, 2 runs (4 atoms): 8 s (108 k-points) and 34 s (2,048 k-points) on 4 vCPUs (Intel Xeon).", "r²SCAN single point with band energies, 3 runs (4 atoms, 500 k-points): from 8 s (bands at 19 k-points) to 23 s (bands at 213 k-points) on 4 vCPUs (Intel Xeon), summing to 45 s.", "r²SCAN single point with band energies (4 atoms, 500 k-points, bands at 740 k-points): 10 s on 16 vCPUs (Intel Xeon).", "Together these used 3.3 vCPU-hours."]}}